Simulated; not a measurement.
{"conductor": "Ru2Al3 (Os2Al3 type)", "space_group": "I4/mmm (139)", "shape": "a free-standing wire along [110]", "atoms_in_the_bare_cut's_repeat": "Al9Ru6", "nominal_diameter_nm_at_r²SCAN's_lattice": 0.77, "series": ["The wires of Ru2Al3 (Os2Al3 type) along [110]", "Conductors' bare wires of about 0.8 nm in diameter"], "about": "The ballistic conductance counts the channels that are open along the current, with the atoms at rest. It's the most that this perfect periodic structure could pass, with ideal contacts, and isn't a resistivity: a real line conducts far less once it's longer than a mean free path, and roughness can scatter its surface's states most.", "method": "Plane-wave PAW DFT in VASP, in r²SCAN, PBEsol, RPBE and PBEsol+SOC, at 450 eV, with the datasets Al and Ru_pv, about 11 Å of vacuum and no dipole correction. The structure is r²SCAN's, and in PBEsol and RPBE it's scaled evenly to that method's own bulk volume, without being relaxed again. PBEsol+SOC adds spin–orbit coupling to PBEsol's converged potential, without further self-consistency. The self-consistent run, which gives the work function, has a Gaussian smearing of 0.06 eV, and k-points that span 60 Å or more. In its fixed potential we took the bands and their slopes at 41 k-points in r²SCAN, on a mesh that is 3 times as fine near the Fermi level. Our own script then continued each level linearly across its cell of that mesh, found the chemical potential at 300 K, and averaged the number of open channels over the electrons' energies. The bulk's values are calculated likewise, along the same direction. The nominal diameter and cross-section are those of a cylinder that holds the conductor's atoms at the bulk's mean volume for an atom. The excess energy is at 0 K, over as much of the bulk crystal as its atoms make. 1 fΩ m² is 10⁻¹⁵ Ω m², and one quantum is 77.5 µS.", "structure_found_by": "Of the round cuts of about this diameter through the crystal, we took the one that breaks the fewest bonds for its girth and keeps near the formula, by a count of bonds and not by DFT. It keeps r²SCAN's bulk lattice along its axis, in the shortest repeat. PBEsol relaxed all its atoms, both as cut and from a shaken start with no symmetry. The shaken one ended no lower, to within 6 meV, so r²SCAN then relaxed the other. Longer repeats and other packings weren't searched, so it needn't be the lowest form, and a real wire might reconstruct or break up. r²SCAN's relaxation has 0.1 eV of smearing, and k-points that span 80 Å or more. With those it also tried a start with parallel moments and one with mixed signs. No moment of 0.1 μB stayed that lowers the cell by 3 meV, so the final runs start with no spin. r²SCAN was also searched again with its final run's settings, from parallel and mixed moments, and the lowest settled state is taken if it's over 3 meV lower, in that method alone and with no further relaxation.", "tests": "Our sums gave free electrons' exact conductance within 1% in one, two and three dimensions, but they can miscount at a node or a small gap, usually upwards, unless the mesh there is very fine. Several metals' bulk conductances are within about 1% of those that a second code, our DFT code, gave by another method, and CoSi's and CuAl2's within 3%. A finer mesh moved most tested bulks' by at most about 1%. In six wires, of Cu, Ru, Mo, NiAl, CoSi and NbAs, a cutoff of 600 eV, 5 Å more vacuum or denser k-points in the self-consistent run moved r²SCAN's conductance by at most 1.3%, its excess energy by 0.2% and its work function by 0.09 eV (2%). Two other settings matter more. ", "lab_check": "The conductance hasn't been checked against measurements. The work functions missed our check, on 24 clean faces of ten elements, in films of 1.5 nm or more, against Derry, Kern and Worth's recommended values (as arXiv:1902.07811 quotes them). On average r²SCAN's were 0.28 eV (5.9%) off, PBEsol's 0.20 eV (4.2%) and RPBE's 0.41 eV (8.7%), mostly too low, where our mark was 5%. Their changes between faces were 38 to 43% off, against a mark of 35%, though about 89% had the right sign.", "results": {"r²SCAN": {"ballistic_conductance_along": {"[110]": {"in_quanta_of_2e2_over_h": 4.16, "per_area_of_the_cross_section_per_fOhm_m2": 0.692, "the_bulk's_per_fOhm_m2": 0.514, "over_the_bulk's": 1.35, "quanta_with_the_chemical_potential_shifted_by_eV": {"-0.2": 4.91, "-0.1": 4.61, "+0.1": 5.42, "+0.2": 5.66}, "conductivity_over_the_bulk's_if_all_states_had_one_lifetime": 1.49}}, "density_of_states_at_the_chemical_potential_per_eV_and_atom_of_the_conductor": 0.282, "the_bulk's_density_of_states": 0.234, "work_function_eV": 4.19, "excess_energy_eV_per_atom": 1.003, "excess_energy_per_nominal_surface_J_m2": 2.29}, "PBEsol": {"lengths_scaled_by": 0.9988, "ballistic_conductance_along": {"[110]": {"in_quanta_of_2e2_over_h": 4.93, "per_area_of_the_cross_section_per_fOhm_m2": 0.822, "the_bulk's_per_fOhm_m2": 0.518, "over_the_bulk's": 1.59, "quanta_with_the_chemical_potential_shifted_by_eV": {"-0.2": 5.03, "-0.1": 4.98, "+0.1": 5.98, "+0.2": 5.86}, "conductivity_over_the_bulk's_if_all_states_had_one_lifetime": 1.56}}, "density_of_states_at_the_chemical_potential_per_eV_and_atom_of_the_conductor": 0.473, "the_bulk's_density_of_states": 0.255, "work_function_eV": 4.23, "excess_energy_eV_per_atom": 1.022, "excess_energy_per_nominal_surface_J_m2": 2.34}, "RPBE": {"lengths_scaled_by": 1.0128, "ballistic_conductance_along": {"[110]": {"in_quanta_of_2e2_over_h": 4.94, "per_area_of_the_cross_section_per_fOhm_m2": 0.802, "the_bulk's_per_fOhm_m2": 0.501, "over_the_bulk's": 1.6, "quanta_with_the_chemical_potential_shifted_by_eV": {"-0.2": 5.05, "-0.1": 4.98, "+0.1": 5.82, "+0.2": 5.62}, "conductivity_over_the_bulk's_if_all_states_had_one_lifetime": 1.59}}, "density_of_states_at_the_chemical_potential_per_eV_and_atom_of_the_conductor": 0.489, "the_bulk's_density_of_states": 0.265, "work_function_eV": 4.1, "excess_energy_eV_per_atom": 0.865, "excess_energy_per_nominal_surface_J_m2": 1.93}, "PBEsol+SOC": {"lengths_scaled_by": 0.9988, "ballistic_conductance_along": {"[110]": {"in_quanta_of_2e2_over_h": 4.37, "per_area_of_the_cross_section_per_fOhm_m2": 0.729, "the_bulk's_per_fOhm_m2": 0.51, "over_the_bulk's": 1.43, "quanta_with_the_chemical_potential_shifted_by_eV": {"-0.2": 4.96, "-0.1": 4.9, "+0.1": 4.17, "+0.2": 4.06}, "conductivity_over_the_bulk's_if_all_states_had_one_lifetime": 1.35}}, "density_of_states_at_the_chemical_potential_per_eV_and_atom_of_the_conductor": 0.496, "the_bulk's_density_of_states": 0.257}}, "agreement_on_the_conductance_per_area": {"[110]": {"range_across_methods_as_percent_of_their_mean": 17, "it_is": "above the bulk's in every method"}}, "inside_the_wire": {"about": "In r²SCAN. The shares of the conductance along [110] weigh each state by its projections on the atoms' spheres, which favour d orbitals.", "a_bond_joins_atoms_of_the_ideal_cut_within_A": 3.18, "percent_of_the_bulk's_bonds_lost": 34, "mean_change_in_a_bond's_length_percent": -1.7, "widest_distance_across_between_nuclei_A": 6.8, "percent_of_atoms_that_lost_a_bond": 93, "percent_of_the_conductance_on_those": 99}, "structure_in_r²SCAN": {"repeat_A": [[4.3502, 0.0, 0.0]], "currents'_directions": {"[110]": [1.0, 0.0, 0.0]}, "atoms_A": [["Al", 0.0, 4.5, 7.794], ["Ru", 2.175, 4.5, 9.279], ["Ru", 2.175, 4.5, 6.309], ["Al", 2.175, 6.618, 7.794], ["Al", 2.175, 2.382, 7.794], ["Ru", 0.0, 6.598, 9.276], ["Ru", 0.0, 2.402, 9.276], ["Ru", 0.0, 6.598, 6.313], ["Ru", 0.0, 2.402, 6.313], ["Al", 0.0, 4.5, 10.508], ["Al", 0.0, 4.5, 5.08], ["Al", 2.175, 6.573, 10.514], ["Al", 2.175, 2.427, 10.514], ["Al", 2.175, 6.573, 5.075], ["Al", 2.175, 2.427, 5.074]]}, "run_times": ["r²SCAN relaxation of a bulk crystal, in VASP, 2 runs (5 atoms): 352 to 888 s each on 16 vCPUs (Intel Xeon).", "r²SCAN bands of a bulk crystal, in VASP (5 atoms): 6,323 s on 32 vCPUs (AMD EPYC).", "PBEsol relaxation of a bulk crystal, in VASP, 2 runs (5 atoms): 86 to 304 s each on 16 vCPUs (AMD EPYC, Intel Xeon).", "PBEsol bands of a bulk crystal, in VASP (5 atoms): 2,374 s on 32 vCPUs (AMD EPYC).", "RPBE relaxation of a bulk crystal, in VASP, 2 runs (5 atoms): 254 to 398 s each on 16 vCPUs (AMD EPYC).", "RPBE bands of a bulk crystal, in VASP (5 atoms): 2,535 s on 32 vCPUs (AMD EPYC).", "PBEsol bands with spin–orbit coupling of a bulk crystal, in VASP (5 atoms): 25,404 s on 32 vCPUs (AMD EPYC).", "PBEsol relaxation of a wire, in VASP, 2 runs (15 atoms): 44 to 132 s each on 32 vCPUs (AMD EPYC).", "r²SCAN relaxation of a wire, in VASP (15 atoms): 334 s on 32 vCPUs (AMD EPYC).", "r²SCAN single point of a wire, in VASP, 4 runs (15 atoms): 256 to 723 s each on 32 vCPUs (AMD EPYC, Intel Xeon).", "r²SCAN bands of a wire, in VASP (15 atoms): 612 s on 32 vCPUs (AMD EPYC).", "r²SCAN single point of a bulk crystal, in VASP (5 atoms): 1,081 s on 16 vCPUs (AMD EPYC).", "PBEsol bands of a wire, in VASP (15 atoms): 383 s on 32 vCPUs (AMD EPYC).", "PBEsol single point of a bulk crystal, in VASP (5 atoms): 462 s on 16 vCPUs (AMD EPYC).", "RPBE bands of a wire, in VASP (15 atoms): 254 s on 32 vCPUs (AMD EPYC).", "RPBE single point of a bulk crystal, in VASP (5 atoms): 379 s on 16 vCPUs (AMD EPYC).", "PBEsol bands with spin–orbit coupling of a wire, in VASP (15 atoms): 954 s on 32 vCPUs (Intel Xeon)."]}